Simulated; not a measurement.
{"formula": "Mo2CoPt", "space_group": "Pmmm", "property": "orbital make-up of the electronic states", "method": {"name": "r²SCAN, with Löwdin's projections of the states", "program": "our DFT code", "known_error": "In our tests on 61 crystals, our DFT code and VASP agreed within 0.05 eV on a centre and 1 point on a share nine times in ten, but another choice of orbitals often changes a share by 10 to 60% of itself, and typically moves a centre by 0.1 eV, or by 0.3 for an early metal's d and 0.7 for a metal's p."}, "notes": ["Our DFT code projects the states on free atoms' orbitals, made orthogonal by Löwdin's method, and our own script averages over energy, so counts and shares are approximate.", "A shell's centre is the mean energy of the middle 80% of its filled states, over all its element's atoms, and its marks are the means around their 10% and 90% points. Its count includes its share of the bonds, so a formally empty shell has one too.", "Energies are from the Fermi level, and states are counted down to −12 eV, or −17 for Mo 4d. A shell may have gaps between its marks, so its centre is a mean and needn't be a level. Weight in a distant band can pull a mark far out, and the centre too.", "Densities of states are of both spins, and are converged to about 5%, except beside narrow peaks and in dips. Those at the Fermi level are averaged over about 0.1 eV, so beside a steep edge they take in its tail.", "The rest of the states lies in shells that aren't named, such as most elements' outer s, or in no orbital, as between the atoms. Most metals' empty p shells aren't projected on, so their neighbours' counts and shares take in part of that weight.", "These states are calculated without spin–orbit coupling, which would split Pt 5d.", "The remaining notes are on the crystal's structure and ground state.", "r²SCAN puts the magnetic metals Cr, Fe and Co too low in energy beside many of their compounds, so one that has been made can seem unstable, most of all where that element is among its competing phases.", "r²SCAN can give a metal moments that are too large, or that the real one lacks, and can choose the wrong order."], "structure": {"cell": {"a": 2.698, "b": 3.892, "c": 5.423}, "sites": [["Mo", "2q", 0, 0, 0.2303], ["Co", "1f", 0.5, 0.5, 0], ["Pt", "1h", 0.5, 0.5, 0.5]], "relaxed_in": "r²SCAN", "starting_structure": "a calculated one from the Alexandria database"}, "values": {"filled_shells": {"Mo 4d": {"electrons_per_atom": 5.3, "centre_eV": -2.89, "lower_mark_eV": -5.7, "upper_mark_eV": -0.7}, "Co 3d": {"electrons_per_atom": 7.7, "centre_eV": -2.48, "lower_mark_eV": -4.4, "upper_mark_eV": -0.9}, "Pt 5d": {"electrons_per_atom": 8.8, "centre_eV": -4.38, "lower_mark_eV": -6.1, "upper_mark_eV": -1.9}}, "states_at_the_fermi_level_per_eV_per_atom": 0.47, "mean_states_per_eV_per_atom_in_ranges_from_the_fermi_level": {"−1.5 to 0 eV": 0.94, "−0.3 to 0 eV": 0.53, "0 to 0.3 eV": 0.55, "0 to 1.5 eV": 0.87}, "shares_at_the_fermi_level_percent": {"Mo 4d": 55, "Co 3d": 21, "Pt 5d": 10, "the rest": 13}, "states_at_the_fermi_level_per_eV_per_atom_of_its_element": {"Mo 4d": 0.52, "Co 3d": 0.4, "Pt 5d": 0.19}}, "ground_state": {"method": "r²SCAN", "program": "our DFT code", "energy_above_hull_meV_per_atom": 65, "magnetic_order": "antiferromagnetic"}, "notes_on_the_results": {"notes": ["Within 1.5 eV of the Fermi level the density of states, per eV and atom and averaged over about 0.1 eV, is highest (1.40) at −1.40 eV. Within 1.5 eV of the Fermi level it is lowest (0.47) at the Fermi level."]}, "run_times": {"this_property": ["Our DFT code, r²SCAN single point with density of states (8 atoms, 576 k-points, 3,332-point k-mesh for the density of states, spin-polarised): 51 s on 16 vCPUs (Intel Xeon)."]}}